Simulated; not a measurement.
{"formula": "LaNi4B", "space_group": "P6/mmm", "property": "optical response and colour of a metal", "method": {"name": "r²SCAN", "program": "dft", "known_error": "In our tests on 21 metals, its reflectance near 633 nm missed the measured one by 4 percentage points in the median, but by 19 to 28 in copper, TiN and AuAl₂, and in an earlier test by 38 in VN."}, "notes": ["The spectrum is that of independent particles, without local fields or spin–orbit coupling. The free electrons' damping isn't calculated, but taken as 0.1 eV. The transitions between bands are smeared by 0.1 eV, and their lifetimes, which would smooth peaks and dips, are left out.", "A reflectance is a flat surface's at normal incidence, and the colour is that of its mirror reflection in daylight. They and ε are means over polarisations. The film is free-standing and has that mean ε, and the sunlight is AM1.5G. The sphere is far smaller than the wavelength, and a value for a range is a mean over photon energy.", "r²SCAN misplaces the f levels of La, so the transitions from or to them are unreliable.", "The lowest plasmon is taken as the first energy at which ε₁ rises through zero with an ε₂ under 2, or under 5 if that zero is sharp. The strongest peak of energy loss can lie far higher. Over 8 eV ε₁ often grazes zero, so the plasmon can be many eV wide, and another zero could have counted. Its energy hasn't been tested against measurement."], "structure": {"cell": {"a": 5.074, "c": 6.931}, "sites": [["La", "1a", 0, 0, 0], ["La", "1b", 0, 0, 0.5], ["Ni", "2c", "1/3", "2/3", 0], ["Ni", "6i", 0.5, 0, 0.2946], ["B", "2d", "1/3", "2/3", 0.5]], "relaxed_in": "r²SCAN", "starting_structure": "a calculated one from the Materials Project"}, "values": {"unscreened_plasma_energy_of_free_electrons_eV": 3.36, "least_unscreened_plasma_energy_over_polarisations_eV": 2.36, "polarisation_of_plasmon_and_onset": "along c", "lowest_plasmon_eV": 19.88, "interband_onset_eV": null, "reflectance_percent": {"450 nm": 53, "550 nm": 59, "633 nm": 60, "650 nm": 59}, "permittivity_at_633_nm": {"ε1": -1.8, "ε2": 28}, "interband_ε2": {"0.5 eV": 64, "0.75 eV": 51, "1 eV": 43, "1.25 eV": 29, "1.5 eV": 26, "2 eV": 27, "3 eV": 15, "5 eV": 8.0}, "plasmonic_quality_−ε1/ε2_at_633_nm": 0.06, "colour_CIELAB": {"L*": 81, "a*": -1, "b*": 6, "C*": 6}, "sunlight_absorbed_by_an_opaque_piece_percent": 40, "daylight_through_a_10_nm_film_percent": 20, "width_of_hyperbolic_range_eV": 0.0, "absorption_of_a_small_sphere_in_water_um2_per_um3": {"400 to 700 nm": 15, "700 to 1350 nm": 4.7}, "mean_interband_ε2_from_800_to_2500_nm": 41}, "ground_state": {"method": "r²SCAN", "program": "dft", "energy_above_hull_meV_per_atom": 0, "magnetic_order": "none"}, "notes_on_the_results": {"notes": ["The DFT code found the electrons' ground state again for the spectrum, with its own PAW datasets, at the structure that an earlier build had relaxed. The spectrum's ε₁ includes, at each photon energy, the part from the empty bands above those that are summed, and from the atoms' cores where their datasets allow that.", "The free electrons' plasma energy is 3.36 eV (2.4 across c and 4.8 along c). The plasmon is given for light polarised along c, where the crystal conducts best. That polarisation's ε₁ first rises through zero at 1.57 eV, but with an ε₂ of 23 that is too damped to count as a plasmon. The lowest zero that is sharp, or has little loss, is the plasmon at 19.88 eV.", "For light polarised along c, the ε₂ of the transitions between bands is already over 1 at 0.3 eV, the lowest energy that is looked at, so no onset is given. A clear window, in which it stays under 1 just above the plasmon, is looked for only where the plasmon lies under 5 eV.", "At 633 nm, depending on the polarisation, it reflects 58% across c and 64% along c, a contrast of 6 points.", "The absorption of a small sphere of it in water has no strong, clear peak between 0.5 and 5 eV, but rises to 64 μm² per μm³ by 5 eV. The sphere's plasmon needs ε₁ near −3.5 and a small ε₂.", "From 0.3 eV, the lowest energy that is looked at, to 0.90 eV, ε₁ is negative for one polarisation and positive for another, and that is the widest of several such stretches. But to count as hyperbolic it has to be larger in size than ε₂ in both, and no such range is 0.05 eV wide. Within that stretch it comes nearest at 0.54 eV, where ε is 11 + 73i across c and −56 + 57i along c."]}, "run_times": {"this_property": ["r²SCAN single point with independent-particle optics (12 atoms, 567 k-points, 115 empty bands, k·p interpolation between the k-points): 4.2 min on 16 vCPUs (Intel Xeon)."]}}